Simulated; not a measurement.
{"formula": "CdRhF5", "space_group": "C2/c", "property": "refractive index and optical absorption", "method": {"name": "r²SCAN by independent particles, moved to HSE06's gap, without excitons, local fields, phonons or spin–orbit coupling", "program": "dft"}, "notes": ["If this gap lies between the filled and the empty d levels of Rh, excitations within that shell can absorb light far below it.", "The onsets share the error of HSE06's gap. In our tests on 13 compounds of Ru, Rh or Os without moments, to which it gave under 2.3 eV, HSE06's gap was always wider than the measured one, by 0.35 eV on average.", "Coordinates of k are in the reciprocal axes of the conventional cell.", "The remaining notes are on the crystal's structure and ground state.", "In our tests on compounds of Rh, Ir, Pd, Pt or Au with oxygen or a halogen, the gap in r²SCAN was typically 30 to 50% narrower than HSE06's, which may itself be too wide."], "caution": "Some of these results are doubtful; see the notes after them.", "structure": {"cell": {"a": 8.904, "b": 6.528, "c": 7.538, "beta": 113.87}, "sites": [["Cd", "4e", 0, 0.4622, 0.25], ["Rh", "4a", 0, 0, 0], ["F", "4e", 0, 0.0958, 0.25], ["F", "8f", 0.0297, 0.299, 0.9793], ["F", "8f", 0.2365, 0.0543, 0.6305]], "relaxed_in": "r²SCAN", "starting_structure": "a calculated one from the Alexandria database"}, "values": {"refractive_index_at_long_wavelengths": 1.67, "electronic_permittivity": 2.79, "refractive_index_at_589_nm": 1.7, "refractive_index_at_589_nm_by_polarisation": {"along b": 1.67, "at 13° from a": 1.7, "at 10° from c": 1.74}, "birefringence_at_long_wavelengths": 0.043, "birefringence_at_589_nm": 0.067, "abbe_number": 26, "onset_of_direct_absorption_at_1_per_μm_eV": 3.83, "onset_above_band_gap_eV": 0.67, "onset_of_direct_absorption_at_10_per_μm_eV": 4.07, "direct_absorption_at_589_nm_per_μm": 0, "efficiency_of_an_ideal_solar_cell_0.5_μm_thick_by_direct_absorption_percent": 0.4}, "ground_state": {"method": "r²SCAN", "program": "dft", "energy_above_hull_meV_per_atom": 51, "magnetic_order": "none"}, "notes_on_the_results": {"notes": ["The shift to HSE06's gap, of 1.85 eV, is probably set by d or f levels. It would then be false for the other transitions, and this spectrum far from the real one.", "Every transition is moved up by 1.85 eV, which makes the least direct gap 3.16 eV, as in HSE06. That is also its band gap.", "The transition across r²SCAN's least direct gap, at the zone-boundary point k = (1, 0, 0), is forbidden or nearly so: its Kane energy 2|p|²/m is under 0.01 eV. No transition at that point up to 3.0 eV higher has a mean Kane energy of 1 eV.", "Direct absorption that is under 1 per μm, but can still matter in a thick piece, begins at the least direct gap of 3.16 eV.", "Some polarisation reaches 1 per μm at 3.80 eV, and at 4.02 eV all of them do, a spread of 0.22 eV. The first polarisation lies at 7° from c and the last nearly perpendicular to the bc plane, 88° apart.", "Up to 10 eV, the mean ε₂, smoothed by 0.1 eV, has peaks of 1.4 at 4.2 eV, 0.54 at 5.4 eV and 3.6 at 8.2 eV.", "Sunlight (AM1.5G) offers 1.2 mA/cm² above the band gap of 3.16 eV, of which a film 500 nm thick on a mirror, with no reflection at its front, absorbs 0.2. With only the radiative loss of a perfect absorber with that gap, a film's efficiency would be 0.4%. That is as uncertain as the absorption near the edge.", "The shift exceeds the gap that it corrects, so the strength of the absorption near the edge is uncertain."], "on_the_method": {"known_error": "In our test on pyrite, in which so large a shift was set by d levels, this method put the edge of absorption over 1 eV too high."}}, "run_times": {"this_property": ["HSE06 single point with band energies (14 atoms, 75 k-points, bands at 9 k-points): 21 s on 16 vCPUs (Intel Xeon).", "r²SCAN single point with independent-particle optics (14 atoms, 96 k-points, 48-point k-mesh for the optics, 125 bands, k·p interpolation between the k-points): 96 s on 4 vCPUs (Intel Xeon).", "r²SCAN single point with independent-particle optics (14 atoms, 96 k-points, 1 k-point for the optics, 29 empty bands): 33 s on 4 vCPUs (Intel Xeon).", "Together these used 14 vCPU-minutes."]}}